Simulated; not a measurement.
{"material": "amorphous Ta₈₈Si₁₂ oxide", "family": "optical oxide films and glasses", "design": {"base": "Ta", "second": "Si", "second_percent": 12, "third": null, "third_percent": 0, "fourth": null, "fourth_percent": 0}, "nominal_atomic_percent": {"O": 70.93, "Si": 3.49, "Ta": 25.58}, "method": "The learned potential PET-MAD-S 1.6 cooled 6 melts of about 102 atoms (starting temperature 4200 to 4500 K) at 92 to 99 K/ps, with its pressure corrected to DFT's, to 45% of their starting temperature, and then to 300 K in a few ps. r²SCAN+rVV10 then relaxed each glass's atoms and volume at 0 K. Springs kept the hot anions from pairing. So fast a quench leaves more disorder than a real glass has, and the composition may really crystallise or unmix. VASP then calculated the cells in r²SCAN+rVV10 at one k-point, without spin. A cell counts as relaxed if no force is over 0.15 eV/Å. A learned potential proposes how the ions follow a strain or a field, and directions in which it slides are pinned. That can leave one cell's modulus a fifth too high. The moduli are Voigt's averages, an upper bound. Neighbours are counted within 1.32 times the cation's usual distance to its three nearest anions, and their means are over the cations. The mean bond length averages each kind of bond's median. The formation energy is from the elements' crystals and molecules, whose runs had their own cutoff and k-meshes, with no correction. The electrons' responses are plain r²SCAN's. The spectrum is of independent electrons on a finer mesh, with the empty bands raised by HSE06's shift. Tauc's line is fitted where α is 30,000 to 200,000 per cm, and no gap is given where it ends well below the cells' lowest transitions. The index is at 633 nm, from ε∞ in a finite field, with that spectrum's dispersion.", "check_against_measurements": {"summary": "Against measurements on dense films and bulk glasses of oxides and oxynitrides, this method's mean error, and its root-mean-square error in a change, were: density 1% low and 5% (45 cases); Young's modulus 18% low and 21% (29 cases); index 1% high and 3% (34 cases); dielectric constant κ 3% low and 37% (76 cases); Tauc gap 13% low and 23% (31 cases, and 1 with no value). Over amorphous materials of all sorts, they were 1% high and 2% for 50 bond lengths, and 1% high and 13% for 53 coordination numbers. No formation energy or thermal conductivity was compared.", "properties": {"density": {"bar": "met", "least_change_taken_as_resolved": "12%"}, "Young's modulus": {"bar": "missed, with an error in a change of 21% (23% among films), against a bar of 11% and 64% for predicting no change", "least_change_taken_as_resolved": "26%"}, "refractive index": {"bar": "missed, with an error in a change of 4.1% among films, against a bar of 3.5% and 19% for predicting no change", "least_change_taken_as_resolved": "7%"}, "dielectric constant κ": {"bar": "missed, with an error in a change of 37% (45% among films), against a bar of 15% and 90% for predicting no change", "least_change_taken_as_resolved": "57%"}, "Tauc gap": {"bar": "missed, with an error in a change of 23%, against a bar of 9% and 39% for predicting no change", "least_change_taken_as_resolved": "26%"}, "mean bond length": {"bar": "missed, with an error in a change of 2.7% among films, against a bar of 2% and 22% for predicting no change", "least_change_taken_as_resolved": "4%"}, "mean coordination number": {"bar": "missed, with an error in a change of 13% (15% among films), against a bar of 10% and 69% for predicting no change", "least_change_taken_as_resolved": "17%"}}}, "density_g_per_cm3": {"mean": 6.818, "standard_error": 0.067, "cells": 6}, "youngs_modulus_gpa": {"mean": 85.378, "standard_error": 4.418, "cells": 6}, "refractive_index": {"mean": 2.039, "standard_error": 0.008, "cells": 4}, "static_dielectric_constant": {"mean": 16.171, "standard_error": 0.286, "cells": 4}, "tauc_gap_ev": {"mean": 4.742, "standard_error": 0.026, "cells": 4}, "mean_coordination": {"mean": 5.322, "standard_error": 0.055, "cells": 6}, "mean_bond_length_angstrom": {"mean": 1.918, "standard_error": 0.005, "cells": 6}, "formation_energy_ev_per_atom": {"mean": -3.011, "standard_error": 0.003, "cells": 6}, "reuss_lower_bound_on_youngs_modulus_gpa": 75.248, "neighbours": {"O": {"Si": {"number": 0.194, "median_distance_angstrom": 1.623}, "Ta": {"number": 1.986, "median_distance_angstrom": 1.947}}, "Si": {"O": {"number": 4.0, "median_distance_angstrom": 1.623}}, "Ta": {"O": {"number": 5.5, "median_distance_angstrom": 1.947}}}, "spectrum": {"note": "Near and below the gap it includes the defect states that so fast a quench leaves.", "photon_energy_ev": [3.7, 4.2, 4.7, 5.2, 5.7, 6.2, 6.7, 7.2, 7.7], "epsilon_2": [0.0, 0.0, 0.014, 0.674, 2.711, 4.503, 5.133, 5.056, 4.609]}, "notes_on_the_results": {"remarks": ["HSE06's highest filled and lowest empty levels at Γ, which may be a defect's, lie 4.78, 4.79, 4.77, 4.90 eV apart in the cells. It puts the six levels on each side of the gap 1.06 eV further apart, on average, than r²SCAN does.", "Tauc's line is fitted to the cells' mean r²SCAN spectrum of independent electrons, raised by that much, where α is 30,000 to 200,000 cm⁻¹. α first reaches 10,000 cm⁻¹ at 4.90 eV and 100,000 cm⁻¹ at 5.30 eV.", "The cells' own indices are 2.051, 2.025, 2.027, 2.054, and those cells' mean density is 6.899 g/cm³."]}, "run_times": ["melt and quench on the learned potential PET-MAD-S 1.6, 3 runs (100 atoms): 4,510 to 5,282 s each on 4 vCPUs (AMD EPYC, Intel Xeon).", "r²SCAN+rVV10 relaxation in VASP, 6 runs (100 to 103 atoms): 357 to 2,614 s each on 16 vCPUs (AMD EPYC, Intel Xeon).", "r²SCAN response to a field in VASP, 4 runs (100 to 103 atoms): 1,114 to 2,013 s each on 16 vCPUs (AMD EPYC, Intel Xeon).", "r²SCAN response to a field in VASP (again, by damped steps, as the Born charges had missed their sum rule), 2 runs (100 atoms): 4,191 to 5,110 s each on 16 vCPUs (AMD EPYC).", "r²SCAN+rVV10 force constants in VASP, 4 runs (100 to 103 atoms): 669 to 755 s each on 16 vCPUs (AMD EPYC).", "r²SCAN+rVV10 elastic constants in VASP, 6 runs (100 to 103 atoms): 776 to 1,667 s each on 16 vCPUs (AMD EPYC, Intel Xeon).", "HSE06 levels in VASP, 4 runs (100 to 103 atoms): 207 to 348 s each on 16 vCPUs (AMD EPYC, Intel Xeon).", "r²SCAN optical spectrum in VASP, 4 runs (100 to 103 atoms): 574 to 977 s each on 16 vCPUs (AMD EPYC, Intel Xeon).", "melt and quench on the learned potential PET-MAD-S 1.6 (with VASP's single points, to correct its pressure), 3 runs (103 atoms): 5,629 to 8,581 s each on 4 vCPUs (AMD EPYC)."]}